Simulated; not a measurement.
{"material": "amorphous SiO₂/largely crystalline HfO₂ with an oxide layer of 75% Pr and 25% Ba", "family": "dipole layers between amorphous silica and largely crystalline hafnia", "design": {"dopant": "Ba", "codopant": "Pr", "share": 75}, "added_cations_1e14_per_cm2": {"Ba": 1.81, "Pr": 5.44}, "method": "Learned potentials made this structure. NEP89 quenched the two films, and PET-MAD relaxed them, and then, with every mass set to 25 u, melted the middle of the stack at 5000 K, held it at 3200 K for 4.5 ps, cooled it to 1400 K in 9 ps and then to 100 K, and relaxed it. r²SCAN in our DFT code at 500 eV (PAW, Γ point, dipole correction) then relaxed it for up to 12 steps, towards 0.12 eV/Å. Atoms tagged 0 stayed where the potentials put them, and those tagged 2 moved as one body. The undoped stacks' and crystalline oxides' values were calculated beforehand in our DFT code, with the same PAW files. A threshold shift is the vacuum step of a blank, which is the same stack with a layer of HfO₂, less this stack's. The learned potential is poor for open 4f shells, so it melted La in place of Pr, and only the DFT relaxation tells the two apart. There Pr is trivalent, with its 4f electrons held in the core, so their levels are left out of the gap.", "check_against_measurements": "This method missed its check: for six elements, differences between mean shifts were 0.32 V off, where 0.25 was allowed and predicting no change gives 0.44. That supports a large change's direction, and not its size. The other quantities are unchecked. No measured shift was compared for Ba. No measured shift was compared for Pr.", "limits": "There is no silicon channel, gate metal or fixed charge, and the layer was put at the interface by hand. The potentials have no explicit long-range electrostatics. PET-MAD's energies favour large dipoles more than r²SCAN's do, so it probably exaggerates differences between layers. The slab's free faces can set its gap. The melt's height is fixed by an assumed volume for each oxide, which the added thickness mostly repeats.", "note": "This is one small glass. Its step scatters from glass to glass by 0.6 to 1.2 V, depending on the layer, so only the mean of many is a prediction. A state's shares are as our DFT code divides it among the atoms, and another division would give other shares.", "caution": "Some of these results are doubtful; see the notes after them.", "zero_of_the_shifts": "The blank only adds HfO₂ to HfO₂, which should shift nothing, yet its vacuum step lies 0.26 ± 0.05 V from that of the stack with no layer, for an unknown cause. So the zero of these shifts is unsure by about that much, and those from the blank were mostly more negative than the measured ones.", "threshold_shift_of_all_cells_V": {"mean": -0.905, "standard_error": 0.081, "cells": 128, "mean_from_the_stack_with_no_layer": -0.641}, "r2SCAN": {"vacuum_step_hafnia_less_silica_eV": -0.7, "slab_gap_eV": 4.071, "highest_filled_state_shares": {"O": 0.95, "Si": 0.03, "Hf": 0.01, "Pr": 0.0, "Ba": 0.01}, "lowest_empty_state_shares": {"O": 0.43, "Si": 0.0, "Hf": 0.41, "Pr": 0.16, "Ba": 0.0}, "threshold_shift_V": -1.196, "largest_force_left_eV_per_angstrom": 0.11, "dopants": {"Ba": {"effective_coordination_number": 6.28, "oxygen_bond_angstrom": 2.786, "share_of_its_oxygens_on_Si": 0.85, "share_of_its_oxygens_on_Hf": 0.15}, "Pr": {"effective_coordination_number": 5.49, "oxygen_bond_angstrom": 2.421, "share_of_its_oxygens_on_Si": 0.39, "share_of_its_oxygens_on_Hf": 0.71}}, "Si_O_Si_bridges": 40, "oxygens_on_one_Si": 16, "O_O_bonds": 0}, "structure_from_the_learned_potentials": {"cell_angstrom": [10.5, 10.5, 29.0], "elements": "O O O O Si Si O Si Si Si Si O O Si O O O O Si O O O Si O O O Si Si O Si Si Si Si O O O O Si O O O Si O Si O O O O Si O O O O O O Si Si O Si O O O O O Si O O O O Si O O Hf O O O O O O O O O O O O O O Hf O Hf O Hf O O Hf O O O O O Hf Hf O Hf O O O O O Hf O Hf Hf Hf O Hf O Hf O Hf O O O O O O Hf Hf Hf O Hf O O O Hf Hf Hf O O O O Hf Hf O O O O Pr O Pr Pr Pr O Ba Pr O O O O O Ba Pr O", "tags": "1110011010111111010010010010010001010111011110111000001101001110101001011121111211222112221122121211212122222221122212121212111222121121211211121111111111111111111", "positions_angstrom": [[1.805, 3.618, 10.789], [3.584, 9.096, 15.808], [1.92, 0.644, 13.286], [1.158, 9.436, 7.113], [10.282, 9.322, 7.919], [7.252, 4.709, 11.261], [2.626, 8.638, 12.488], [3.871, 9.848, 6.427], [1.024, 1.962, 13.923], [7.702, 5.45, 6.379], [4.332, 0.033, 9.255], [9.059, 7.026, 16.066], [1.2, 6.122, 10.663], [9.245, 6.579, 12.635], [4.337, 7.551, 10.798], [1.848, 3.315, 13.732], [6.388, 6.367, 6.18], [5.599, 7.576, 13.939], [8.786, 3.986, 8.772], [4.925, 8.612, 6.257], [10.314, 4.234, 9.199], [4.45, 1.598, 8.749], [5.206, 7.167, 6.94], [0.161, 9.652, 12.109], [5.641, 7.363, 8.505], [8.546, 9.056, 5.339], [7.178, 0.38, 15.651], [4.771, 2.083, 7.235], [7.656, 3.997, 5.644], [1.273, 4.796, 9.8], [1.164, 9.407, 5.501], [3.706, 4.853, 7.835], [9.131, 0.048, 5.742], [4.638, 5.132, 9.192], [3.899, 6.18, 6.9], [7.908, 3.707, 10.099], [9.299, 10.493, 7.372], [1.448, 9.581, 13.117], [7.096, 8.843, 12.126], [6.911, 1.134, 12.148], [9.624, 7.906, 7.459], [9.601, 9.107, 10.926], [6.48, 1.687, 15.053], [6.691, 10.247, 11.358], [6.428, 3.839, 12.29], [0.422, 7.996, 5.093], [3.263, 10.117, 10.426], [6.522, 6.034, 10.683], [5.242, 6.534, 9.834], [3.931, 3.467, 7.004], [6.352, 2.299, 7.103], [4.395, 0.877, 6.192], [0.125, 0.099, 5.036], [2.744, 9.601, 5.242], [0.887, 1.597, 15.52], [3.9, 9.01, 11.507], [9.46, 7.758, 5.823], [9.384, 7.567, 11.33], [7.792, 2.586, 6.45], [8.871, 6.288, 5.603], [8.775, 0.739, 15.803], [4.985, 9.928, 12.244], [8.605, 5.17, 12.089], [8.246, 1.367, 5.46], [6.977, 8.327, 13.624], [8.867, 2.793, 7.661], [2.65, 6.696, 15.3], [2.251, 5.004, 8.534], [7.91, 5.144, 7.984], [2.248, 8.23, 15.698], [3.472, 9.816, 8.015], [10.496, 9.356, 9.528], [9.701, 2.299, 16.95], [10.334, 3.082, 19.58], [1.251, 9.358, 23.962], [4.191, 5.046, 13.669], [6.253, 5.092, 15.837], [3.667, 7.753, 18.434], [3.863, 2.371, 15.749], [6.494, 5.86, 23.964], [10.19, 1.93, 13.012], [8.864, 0.466, 18.378], [1.566, 7.608, 22.145], [9.309, 9.363, 23.912], [9.305, 5.867, 23.919], [0.058, 6.177, 13.483], [1.352, 8.191, 17.091], [5.346, 0.61, 23.533], [4.096, 4.117, 21.952], [7.938, 5.863, 22.442], [3.332, 3.471, 18.186], [1.789, 7.976, 19.208], [4.096, 0.61, 21.947], [6.821, 4.112, 22.149], [4.773, 6.226, 15.032], [6.82, 0.611, 22.148], [2.5, 2.247, 20.292], [4.052, 5.87, 23.91], [8.069, 7.889, 18.249], [6.436, 5.023, 18.626], [5.35, 4.112, 23.536], [3.865, 0.67, 19.799], [6.82, 7.612, 22.151], [1.817, 3.963, 19.386], [1.569, 0.61, 22.144], [9.348, 0.612, 21.958], [9.308, 2.361, 23.913], [6.494, 9.362, 23.964], [1.566, 4.114, 22.139], [2.684, 9.359, 22.428], [4.053, 9.363, 23.901], [10.14, 0.914, 19.799], [7.039, 0.455, 19.317], [0.103, 0.61, 23.539], [9.347, 4.114, 21.959], [5.345, 7.611, 23.537], [5.37, 9.666, 19.371], [0.104, 4.111, 23.54], [3.449, 0.438, 17.851], [0.101, 7.609, 23.543], [0.1, 9.24, 19.46], [1.25, 5.856, 23.963], [5.504, 1.77, 19.386], [1.25, 2.364, 23.956], [7.904, 2.768, 17.813], [6.485, 0.009, 17.118], [8.403, 4.048, 19.433], [2.686, 5.862, 22.431], [7.936, 9.362, 22.441], [4.053, 2.362, 23.901], [7.491, 6.236, 17.11], [6.494, 2.361, 23.96], [8.016, 9.449, 20.389], [9.395, 3.558, 15.431], [7.938, 2.361, 22.439], [9.168, 7.662, 19.884], [2.685, 2.363, 22.426], [8.107, 2.056, 20.311], [8.106, 5.925, 20.367], [9.348, 7.608, 21.958], [0.994, 3.658, 17.358], [2.399, 2.022, 16.949], [4.804, 9.141, 17.413], [4.095, 7.61, 21.949], [9.045, 5.081, 17.854], [5.761, 7.461, 16.886], [7.206, 9.493, 14.781], [5.052, 6.516, 19.812], [0.324, 6.639, 19.354], [2.158, 5.397, 12.613], [9.632, 9.14, 16.838], [0.16, 5.428, 15.897], [0.717, 1.12, 18.069], [4.464, 2.174, 13.196], [8.076, 2.694, 13.523], [8.192, 7.256, 13.672], [2.682, 9.47, 20.32], [1.168, 8.922, 14.61], [2.728, 5.762, 20.122], [8.391, 10.145, 10.656], [0.332, 1.603, 10.544], [5.603, 3.1, 17.181], [5.825, 10.175, 9.856]]}, "structure_after_r2SCAN": {"cell_angstrom": [10.5, 10.5, 29.0], "elements": "O O O O Si Si O Si Si Si Si O O Si O O O O Si O O O Si O O O Si Si O Si Si Si Si O O O O Si O O O Si O Si O O O O Si O O O O O O Si Si O Si O O O O O Si O O O O Si O O Hf O O O O O O O O O O O O O O Hf O Hf O Hf O O Hf O O O O O Hf Hf O Hf O O O O O Hf O Hf Hf Hf O Hf O Hf O Hf O O O O O O Hf Hf Hf O Hf O O O Hf Hf Hf O O O O Hf Hf O O O O Pr O Pr Pr Pr O Ba Pr O O O O O Ba Pr O", "tags": "1110011010111111010010010010010001010111011110111000001101001110101001011121111211222112221122121211212122222221122212121212111222121121211211121111111111111111111", "positions_angstrom": [[1.704, 3.486, 10.753], [3.391, 8.585, 15.588], [1.683, 0.547, 13.195], [1.158, 9.436, 7.113], [10.282, 9.322, 7.919], [7.153, 4.595, 11.238], [2.466, 8.566, 12.37], [3.871, 9.848, 6.427], [0.672, 1.765, 13.881], [7.702, 5.45, 6.379], [4.288, 0.036, 9.254], [8.802, 6.396, 15.901], [1.23, 6.036, 10.686], [9.158, 6.456, 12.6], [4.249, 7.5, 10.717], [1.325, 3.23, 13.924], [6.388, 6.367, 6.18], [5.522, 7.048, 13.651], [8.786, 3.986, 8.772], [4.925, 8.612, 6.257], [10.304, 4.257, 9.164], [4.45, 1.598, 8.749], [5.206, 7.167, 6.94], [-0.029, 9.515, 12.08], [5.641, 7.363, 8.505], [8.546, 9.056, 5.339], [6.897, -0.005, 15.535], [4.771, 2.083, 7.235], [7.656, 3.997, 5.644], [1.273, 4.736, 9.791], [1.164, 9.407, 5.501], [3.706, 4.853, 7.835], [9.131, 0.048, 5.742], [4.657, 5.099, 9.158], [3.899, 6.18, 6.9], [7.906, 3.652, 10.078], [9.299, 10.493, 7.372], [1.281, 9.454, 13.035], [6.882, 8.56, 11.905], [6.84, 0.899, 12.105], [9.624, 7.906, 7.459], [9.52, 8.93, 10.866], [6.258, 1.37, 15.01], [6.644, 10.051, 11.264], [6.28, 3.655, 12.15], [0.422, 7.996, 5.093], [3.218, 10.129, 10.421], [6.472, 5.954, 10.678], [5.222, 6.507, 9.817], [3.931, 3.467, 7.004], [6.352, 2.299, 7.103], [4.395, 0.877, 6.192], [0.125, 0.099, 5.036], [2.744, 9.601, 5.242], [0.538, 1.183, 15.399], [3.78, 8.924, 11.454], [9.46, 7.758, 5.823], [9.331, 7.374, 11.233], [7.792, 2.586, 6.45], [8.871, 6.288, 5.603], [8.507, 0.22, 15.709], [4.867, 9.75, 12.269], [8.447, 5.046, 12.154], [8.246, 1.367, 5.46], [6.754, 8.052, 13.416], [8.867, 2.793, 7.661], [2.415, 6.282, 14.995], [2.251, 5.004, 8.534], [7.91, 5.144, 7.984], [2.005, 7.801, 15.451], [3.472, 9.816, 8.015], [10.466, 9.298, 9.524], [9.427, 1.848, 16.895], [9.954, 2.422, 19.301], [0.904, 8.721, 23.756], [4.003, 4.563, 13.566], [6.028, 4.544, 15.628], [3.382, 7.162, 18.178], [3.535, 1.797, 15.557], [6.147, 5.223, 23.759], [9.894, 1.755, 12.895], [8.56, -0.139, 18.24], [1.219, 6.971, 21.939], [8.962, 8.726, 23.706], [8.959, 5.23, 23.714], [-0.06, 6.015, 13.462], [1.077, 7.661, 16.821], [5.0, -0.027, 23.328], [3.749, 3.48, 21.746], [7.591, 5.227, 22.237], [3.053, 2.845, 18.053], [1.496, 7.396, 18.932], [3.749, -0.026, 21.741], [6.475, 3.475, 21.943], [4.638, 5.808, 14.844], [6.474, -0.025, 21.943], [2.124, 1.588, 20.093], [3.705, 5.233, 23.704], [7.8, 7.321, 18.036], [6.095, 4.438, 18.449], [5.003, 3.475, 23.331], [3.546, 0.047, 19.6], [6.473, 6.975, 21.946], [1.516, 3.356, 19.211], [1.222, -0.027, 21.939], [9.001, -0.025, 21.753], [8.961, 1.725, 23.708], [6.148, 8.725, 23.759], [1.22, 3.477, 21.934], [2.337, 8.723, 22.223], [3.706, 8.726, 23.696], [9.867, 0.277, 19.606], [6.727, -0.11, 19.138], [-0.243, -0.027, 23.334], [9.0, 3.477, 21.754], [4.999, 6.974, 23.332], [5.065, 9.056, 19.191], [-0.243, 3.474, 23.335], [3.137, -0.187, 17.658], [-0.246, 6.972, 23.337], [-0.204, 8.63, 19.202], [0.903, 5.22, 23.757], [5.155, 1.173, 19.202], [0.904, 1.727, 23.75], [7.528, 2.142, 17.682], [6.169, -0.463, 16.966], [8.008, 3.437, 19.279], [2.34, 5.225, 22.226], [7.589, 8.725, 22.235], [3.706, 1.726, 23.695], [7.273, 5.641, 16.928], [6.148, 1.724, 23.755], [7.696, 8.817, 20.188], [9.124, 3.102, 15.363], [7.591, 1.724, 22.234], [8.872, 7.057, 19.674], [2.338, 1.726, 22.221], [7.739, 1.461, 20.154], [7.765, 5.346, 20.165], [9.002, 6.972, 21.753], [0.751, 3.129, 17.237], [2.119, 1.438, 16.784], [4.561, 8.591, 17.209], [3.749, 6.973, 21.743], [8.75, 4.421, 17.725], [5.521, 6.912, 16.646], [6.742, 9.185, 14.594], [4.721, 5.98, 19.629], [0.044, 6.053, 19.099], [1.964, 5.12, 12.645], [9.348, 8.613, 16.658], [0.006, 4.884, 15.736], [0.419, 0.5, 17.861], [4.277, 1.857, 13.042], [7.778, 2.491, 13.516], [8.172, 7.28, 13.588], [2.358, 8.831, 20.111], [0.984, 8.685, 14.466], [2.433, 5.14, 19.925], [8.286, 9.934, 10.571], [0.041, 1.537, 10.472], [5.285, 2.574, 17.048], [5.759, 10.106, 9.816]]}, "notes_on_the_results": {"known_limit": "Where our DFT code holds a lanthanide's 4f shell in the core, it uses pslibrary's PAW files with an added f projector. That projector was set by agreement with VASP, so a repeat in VASP isn't wholly independent. "}, "run_times": ["melt and quench of 2 cells with the learned potential PET-MAD, 64 runs (163 atoms): 4,009 to 5,451 s each on 4 vCPUs (AMD EPYC).", "r²SCAN relaxation in our DFT code, 128 runs (163 atoms): 138 to 1,197 s each on 16 vCPUs (AMD EPYC, Intel Xeon).", "HSE06 single point in our DFT code, 4 runs (163 atoms): 580 to 788 s each on 16 vCPUs (AMD EPYC)."]}